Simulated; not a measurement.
{"title": "The resistivity that dilute Pt adds to NbSi2", "method": "Plane-wave PAW DFT in our DFT code, at 570 eV with a Fermi–Dirac smearing of 0.1 eV. In a small cell of 72 sites, r²SCAN relaxed each defect from one or more shaken starts with no symmetry, and the lowest end was searched for lower electronic and magnetic states in each functional but LAK, which is run without spin, and only where r²SCAN finds no moment. A moment that gains under 0.01 eV is dropped. That form, and up to two within 0.2 eV of it, were then relaxed with their symmetry held in a large cell of 243 sites at the crystal's own lattice, which chose between them. The resistivity is that of a lone defect in the infinite metal, to all orders in the large cell's self-consistent potential (on 3×3×3 k-points), and is averaged over its equivalent sites and orientations. One at.% is one defect for each 100 of the crystal's atoms. PBEsol, RPBE and LAK take the same structure, scaled to their own volume of the crystal. It's the cold, dilute limit, with no phonons, clusters or Kondo effect, and with no spin–orbit coupling unless that is named.", "our tests": "In our r²SCAN tests on about ten symmetric defects in six good metals, a denser mesh or a smearing of 0.04 eV changed the resistivity by at most 2%, and a cell of half the size by at most 4% (or 5% for one very weak scatterer). On 28 impurities' places, about twice as many fresh starts of the same kinds found nothing lower by more than about 0.01 eV, but other kinds of start often did. The functionals' spread is no bound on the error. Where H, B, C, N, O, F, P, S, Cl or Ar stands for a host atom, it was also searched from farther off that site. That found a lower form or pair at about one site in five, as their records say. Other guests had that search only in a few roomy hosts. About 600 of the searched sites also had a wider search in VASP, which led to a still lower form or pair at about 4% of them, so some of the rest probably have one too.", "lab check": "This method passed its lab check on elemental metals. The main method differed from the measured residual resistivities of 67 solutes and vacancies, in 12 elemental metals, by 30% on average, where our limit for passing is 35%. The 6 vacancies were off by a factor of 1.6 on average (5 too high), and the 12 solutes in cobalt by a factor of 1.6 on average (11 too low). The worst was a magnetic solute, too low by a factor of 4.9 in r²SCAN, but within a quarter in three other functionals. The main method differed from 6 less certain values, among them Ru's only two, by a factor of 2.3 on average. We found no measurement for Rh, Ir or a compound.", "host": {"formula": "NbSi2", "structure": "C40", "space group": "P6_222 (180)", "a, b and c in r²SCAN, Å": [4.793, 4.793, 6.585]}, "defects": [{"defect": "Pt on the Nb site", "the added resistivity in the dilute limit, in µΩ·cm per at.%, as a mean over directions": {"r²SCAN": 80.5, "PBEsol": 80.2, "RPBE": 80.5, "LAK": 81.2}, "the methods' range, as % of their mean": 1, "that resistivity along each axis, in r²SCAN": {"a": 91.1, "c": 59.3}, "that resistivity from the small cell, in r²SCAN": {"relaxed": 81.7, "with the host's atoms left on their sites": 85.5, "relaxed, with spin–orbit coupling": 81.6}, "the relaxed defect, in r²SCAN": {"nearest atoms' distances from it, Å (and those of their sites in the perfect crystal)": ["4 Si at 2.63 (2.61)", "4 Si at 2.79 (2.73)", "2 Si at 2.95 (2.83)", "4 Nb at 3.24 (3.25)"], "largest move of a host atom, Å": 0.12, "swelling of the crystal at a fixed number of sites, Å³, from the stress": -2.6, "Bader charge, e": -1.06, "host atoms' median Bader charges, e": {"Nb": 0.9, "Si": -0.45}}, "search": {"starts": 1}}, {"defect": "Pt on the Si site", "the added resistivity in the dilute limit, in µΩ·cm per at.%, as a mean over directions": {"r²SCAN": 67.5, "PBEsol": 63.0, "RPBE": 64.5, "LAK": 68.3}, "the methods' range, as % of their mean": 8, "that resistivity along each axis, in r²SCAN": {"a": 75.4, "c": 51.7}, "that resistivity from the small cell, in r²SCAN": {"relaxed": 68.4, "with the host's atoms left on their sites": 74.1, "relaxed, with spin–orbit coupling": 68.9}, "the relaxed defect, in r²SCAN": {"nearest atoms' distances from it, Å (and those of their sites in the perfect crystal)": ["2 Si at 2.53 (2.57)", "1 Si at 2.59 (2.66)", "2 Nb at 2.71 (2.61)", "2 Si at 2.72 (2.82)", "2 Nb at 2.80 (2.75)", "1 Nb at 2.88 (2.81)"], "largest move of a host atom, Å": 0.11, "swelling of the crystal at a fixed number of sites, Å³, from the stress": 5.8, "Bader charge, e": -1.32, "host atoms' median Bader charges, e": {"Nb": 0.9, "Si": -0.45}}, "search": {"starts": 1}}], "where it sits": {"about": "Each place's energy over the lowest one's, in eV, with any host atom that it replaces returned to the crystal. Vibrations are left out, and this doesn't say how much dissolves. The energies depend on the host's chemical potentials, and are given at the two outer bounds, where one of its own point defects costs nothing. A compound that forms a second phase first can stop an eV or more short of either. A functional is left out if those defects lack it, or if in it they would form by themselves. A place that is lowest at both bounds is lowest at any composition, and otherwise these don't settle it.", "at the bound that is rich in Nb": {"on the Nb site": {"r²SCAN": 3.05, "PBEsol": 2.93, "RPBE": 2.87}, "on the Si site": {"r²SCAN": 0.0, "PBEsol": 0.0, "RPBE": 0.0}}, "at the bound that is rich in Si": {"on the Nb site": {"r²SCAN": 0.0, "PBEsol": 0.0, "RPBE": 0.0}, "on the Si site": {"r²SCAN": 3.77, "PBEsol": 3.62, "RPBE": 3.42}}, "halfway between those": {"on the Nb site": {"r²SCAN": 0.0, "PBEsol": 0.0, "RPBE": 0.0}, "on the Si site": {"r²SCAN": 0.36, "PBEsol": 0.34, "RPBE": 0.28}}}, "series": ["The resistivity of Pt in place of an atom in conductors for wiring", "The resistivity of foreign atoms on the Nb site of NbSi2", "The resistivity of foreign atoms on the Si site of NbSi2"], "structures, in r²SCAN": {"crystal": {"primitive vectors, Å": [[4.7934, 0.0, 0.0], [-2.3967, 4.1512, 0.0], [0.0, 0.0, 6.585]], "atoms, Å": ["Nb -1.1984 2.0756 1.0975", "Nb 1.1984 2.0756 5.4875", "Nb 2.3967 0 3.2925", "Si 2.3967 2.8337 3.2925", "Si -1.2557 3.4925 5.4875", "Si 1.2557 3.4925 1.0975", "Si 0 1.3176 3.2925", "Si 3.6524 0.6588 5.4875", "Si 1.141 0.6588 1.0975"], "supercell, in primitive vectors": [[3, 0, 0], [0, 3, 0], [0, 0, 3]]}, "Pt on the Nb site": {"place in the crystal, Å": [-1.198, 2.076, 1.097], "nearest atoms, from there": ["Pt 0 0 0", "Si 1.172 -0.753 2.226", "Si -0.066 1.392 -2.226", "Si -1.172 0.753 2.226", "Si 0.066 -1.392 -2.226", "Si 2.399 -1.424 -0.025", "Si -0.034 2.79 0.025", "Si -2.399 1.424 -0.025", "Si 0.034 -2.79 0.025", "Si 2.556 1.476 0", "Si -2.556 -1.476 0", "Nb 2.393 -0.003 -2.187", "Nb 1.194 2.074 2.187", "Nb -1.194 -2.074 2.187", "Nb -2.393 0.003 -2.187", "Si -1.197 3.394 2.203", "Si 2.34 -2.734 -2.203", "Si -2.34 2.734 -2.203", "Si 1.197 -3.394 2.203", "Si 3.593 0.754 2.199", "Si 2.45 2.735 -2.199", "Si -3.593 -0.754 2.199", "Si -2.45 -2.735 -2.199", "Si -0.046 1.42 4.407", "Si 1.206 -0.75 -4.407", "Si 0.046 -1.42 4.407", "Si -1.206 0.75 -4.407"]}, "Pt on the Si site": {"place in the crystal, Å": [2.397, 2.834, 3.292], "nearest atoms, from there": ["Pt 0 -0.028 0", "Si -1.127 0.645 -2.162", "Si 1.127 0.645 2.162", "Si 0 2.564 0", "Nb -1.24 -0.769 2.294", "Nb 1.24 -0.769 -2.294", "Si -2.304 -1.467 -0.017", "Si 2.304 -1.467 0.017", "Nb -2.44 1.354 0.009", "Nb 2.44 1.354 -0.009", "Nb 0 -2.904 0", "Si -1.142 1.976 2.194", "Si 1.142 1.976 -2.194", "Si 1.233 -2.171 2.199", "Si -1.233 -2.171 -2.199", "Nb -1.197 3.399 -2.194", "Nb 1.197 3.399 2.194", "Nb -3.605 -0.767 -2.201", "Nb 3.605 -0.767 2.201", "Si -3.652 0.66 2.204", "Si 3.652 0.66 -2.204", "Si -1.261 -3.49 2.208", "Si 1.261 -3.49 -2.208", "Si -1.134 0.679 4.411", "Si 1.134 0.679 -4.411", "Nb -1.187 -0.759 -4.391", "Nb 1.187 -0.759 4.391"]}}, "run_times": ["r²SCAN relaxation of the perfect crystal in our DFT code (9 atoms): 15 s on 8 vCPUs (AMD EPYC).", "r²SCAN relaxations from several starts, without symmetry, in our DFT code, 2 runs (72 atoms): 523 to 680 s each on 16 vCPUs (Intel Xeon, Intel Xeon 6975P-C).", "r²SCAN search for lower electronic states in our DFT code, 2 runs (72 atoms): 449 to 523 s each on 16 vCPUs (Intel Xeon).", "PBEsol stresses of the perfect crystal, for its volume, in our DFT code (9 atoms): 25 s on 8 vCPUs (AMD EPYC).", "PBEsol search for lower electronic states in our DFT code, 2 runs (72 atoms): 228 to 452 s each on 16 vCPUs (Intel Xeon, Intel Xeon 6975P-C).", "RPBE stresses of the perfect crystal, for its volume, in our DFT code (9 atoms): 24 s on 8 vCPUs (AMD EPYC).", "RPBE search for lower electronic states in our DFT code, 2 runs (72 atoms): 159 to 230 s each on 16 vCPUs (AMD EPYC, Intel Xeon 6975P-C).", "r²SCAN relaxation in our DFT code (243 atoms): 595 s on 16 vCPUs (Intel Xeon 6975P-C).", "r²SCAN residual resistivity in our DFT code, 6 runs (72 to 243 atoms): 153 to 1,127 s each on 16 vCPUs (AMD EPYC 9755, Intel Xeon, Intel Xeon 6975P-C, Intel Xeon Platinum 8488C).", "PBEsol residual resistivity in our DFT code, in which at least one calculation stopped for want of memory, 2 runs: 329 to 517 s each on 16 vCPUs (AMD EPYC 9R45, Intel Xeon 6975P-C).", "PBEsol residual resistivity in our DFT code, 2 runs (243 atoms): 24 to 27 s each on one H100.", "RPBE residual resistivity in our DFT code, in which at least one calculation stopped for want of memory, 2 runs: 730 to 897 s each on 16 vCPUs (AMD EPYC 9755, Intel Xeon).", "RPBE residual resistivity in our DFT code, 2 runs (243 atoms): 26 to 30 s each on one H100.", "LAK stresses of the perfect crystal, for its volume, in our DFT code (9 atoms): 34 s on 8 vCPUs (AMD EPYC).", "LAK residual resistivity in our DFT code (243 atoms): 994 s on 16 vCPUs (Intel Xeon).", "r²SCAN+SOC residual resistivity in our DFT code (72 atoms): 967 s on 16 vCPUs (Intel Xeon).", "r²SCAN single point on the perfect supercell in our DFT code, 2 runs (72 to 243 atoms): 20 to 67 s each on 16 vCPUs (AMD EPYC).", "PBEsol single point on the perfect supercell in our DFT code (243 atoms): 39 s on 16 vCPUs (AMD EPYC).", "RPBE single point on the perfect supercell in our DFT code (243 atoms): 44 s on 16 vCPUs (AMD EPYC).", "r²SCAN stresses of the perfect crystal, for its volume, in our DFT code (9 atoms): 30 s on 8 vCPUs (AMD EPYC).", "r²SCAN relaxation in our DFT code, in which at least one calculation stopped for want of memory: 1,554 s on 16 vCPUs (AMD EPYC 9755).", "r²SCAN relaxation in our DFT code (243 atoms): 37 s on one H100.", "LAK residual resistivity in our DFT code, in which at least one calculation stopped for want of memory: 474 s on 16 vCPUs (Intel Xeon 6975P-C).", "LAK residual resistivity in our DFT code (243 atoms): 39 s on one H100.", "r²SCAN+SOC residual resistivity in our DFT code, in which at least one calculation stopped for want of memory: 1,150 s on 16 vCPUs (Intel Xeon).", "r²SCAN+SOC residual resistivity in our DFT code (72 atoms): 45 s on one H100."]}